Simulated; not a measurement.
{"formula": "Ti10In3Sb3", "space_group": "P-62m", "property": "optical response and colour of a metal", "method": {"name": "r²SCAN", "program": "dft", "known_error": "In our tests on 21 metals, its reflectance near 633 nm missed the measured one by 4 percentage points in the median, but by 19 to 28 in copper, TiN and AuAl₂, and in an earlier test by 38 in VN."}, "notes": ["The spectrum is that of independent particles, without local fields or spin–orbit coupling. The free electrons' damping isn't calculated, but taken as 0.1 eV. The transitions between bands are smeared by 0.1 eV, and their lifetimes, which would smooth peaks and dips, are left out.", "A reflectance is a flat surface's at normal incidence, and the colour is that of its mirror reflection in daylight. They and ε are means over polarisations. The film is free-standing and has that mean ε, and the sunlight is AM1.5G. The sphere is far smaller than the wavelength, and a value for a range is a mean over photon energy.", "The lowest plasmon is taken as the first energy at which ε₁ rises through zero with an ε₂ under 2, or under 5 if that zero is sharp. The strongest peak of energy loss can lie far higher. Over 8 eV ε₁ often grazes zero, so the plasmon can be many eV wide, and another zero could have counted. Its energy hasn't been tested against measurement."], "structure": {"cell": {"a": 8.031, "c": 5.412}, "sites": [["Ti", "3f", 0.2453, 0, 0], ["Ti", "3g", 0.7591, 0, 0.5], ["Ti", "4h", "1/3", "2/3", 0.2505], ["In", "3f", 0.6095, 0, 0], ["Sb", "3g", 0.3924, 0, 0.5]], "relaxed_in": "r²SCAN", "starting_structure": "a guess, made by putting other elements into a structure that a learned potential had relaxed, and scaling its cell"}, "values": {"unscreened_plasma_energy_of_free_electrons_eV": 1.95, "least_unscreened_plasma_energy_over_polarisations_eV": 1.54, "polarisation_of_plasmon_and_onset": "along c", "lowest_plasmon_eV": 16.5, "interband_onset_eV": null, "reflectance_percent": {"450 nm": 42, "550 nm": 49, "633 nm": 56, "650 nm": 56}, "permittivity_at_633_nm": {"ε1": -3.1, "ε2": 19}, "interband_ε2": {"0.5 eV": 50, "0.75 eV": 34, "1 eV": 33, "1.25 eV": 37, "1.5 eV": 29, "2 eV": 18, "3 eV": 11, "5 eV": 11}, "plasmonic_quality_−ε1/ε2_at_633_nm": 0.16, "colour_CIELAB": {"L*": 76, "a*": 2, "b*": 8, "C*": 9}, "sunlight_absorbed_by_an_opaque_piece_percent": 46, "daylight_through_a_10_nm_film_percent": 30, "width_of_hyperbolic_range_eV": 0.0, "absorption_of_a_small_sphere_in_water_um2_per_um3": {"400 to 700 nm": 18, "700 to 1350 nm": 4.5}, "mean_interband_ε2_from_800_to_2500_nm": 35}, "ground_state": {"method": "r²SCAN", "program": "dft", "energy_above_hull_meV_per_atom": 53, "magnetic_order": "none"}, "notes_on_the_results": {"notes": ["The free electrons' plasma energy is 1.95 eV (1.5 across c and 2.6 along c). The plasmon is given for light polarised along c, where the crystal conducts best. That polarisation's ε₁ first rises through zero at 0.72 eV, but with an ε₂ of 37 that is too damped to count as a plasmon. The lowest zero that is sharp, or has little loss, is the plasmon at 16.50 eV.", "For light polarised along c, the ε₂ of the transitions between bands is already over 1 at 0.3 eV, the lowest energy that is looked at, so no onset is given. A clear window, in which it stays under 1 just above the plasmon, is looked for only where the plasmon lies under 5 eV.", "At 633 nm, depending on the polarisation, it reflects 54% across c and 59% along c, a contrast of 5 points.", "The absorption of a small sphere of it in water has no strong, clear peak between 0.5 and 5 eV, but rises to 43 μm² per μm³ by 5 eV. The sphere's plasmon needs ε₁ near −3.5 and a small ε₂.", "From 2.73 eV to 3.32 eV, ε₁ is negative for one polarisation and positive for another, and that is the widest of several such stretches. But to count as hyperbolic it has to be larger in size than ε₂ in both, and no such range is 0.05 eV wide. Within that stretch it comes nearest at 2.96 eV, where ε is 3.2 + 11i across c and −2.4 + 12i along c."]}, "run_times": {"this_property": ["r²SCAN single point with independent-particle optics (16 atoms, 288 k-points, 242 bands, k·p interpolation between the k-points): 8.0 min on 4 vCPUs (Intel Xeon)."]}}